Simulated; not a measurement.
{"material": "amorphous SiO₂/largely crystalline HfO₂ with an oxide layer of 75% Li and 25% Ta", "family": "dipole layers between amorphous silica and largely crystalline hafnia", "design": {"dopant": "Ta", "codopant": "Li", "share": 75}, "added_cations_1e14_per_cm2": {"Li": 5.44, "Ta": 1.81}, "method": "Learned potentials made this structure. NEP89 quenched the two films, and PET-MAD relaxed them, and then, with every mass set to 25 u, melted the middle of the stack at 5000 K, held it at 3200 K for 4.5 ps, cooled it to 1400 K in 9 ps and then to 100 K, and relaxed it. r²SCAN at 500 eV (PAW, Γ point, dipole correction) then relaxed it for up to 12 steps, towards 0.12 eV/Å. Atoms tagged 0 stayed where the potentials put them, and those tagged 2 moved as one body. The undoped stacks' and crystalline oxides' values were calculated beforehand in the DFT code, with the same PAW files. A threshold shift is the vacuum step of a blank, which is the same stack with a layer of HfO₂, less this stack's.", "check_against_measurements": "This method missed its check: for six elements, differences between mean shifts were 0.32 V off, where 0.25 was allowed and predicting no change gives 0.44. That supports a large change's direction, and not its size. The other quantities are unchecked. No measured shift was compared for Li.", "limits": "There is no silicon channel, gate metal or fixed charge, and the layer was put at the interface by hand. The potentials have no explicit long-range electrostatics. PET-MAD's energies favour large dipoles more than r²SCAN's do, so it probably exaggerates differences between layers. The slab's free faces can set its gap. The melt's height is fixed by an assumed volume for each oxide, which the added thickness mostly repeats.", "note": "This is one small glass. Its step scatters from glass to glass by 0.6 to 1.2 V, depending on the layer, so only the mean of many is a prediction. A state's shares are as the DFT code divides it among the atoms, and another division would give other shares.", "zero_of_the_shifts": "The blank only adds HfO₂ to HfO₂, which should shift nothing, yet its vacuum step lies 0.26 ± 0.05 V from that of the stack with no layer, for an unknown cause. So the zero of these shifts is unsure by about that much, and those from the blank were mostly more negative than the measured ones.", "threshold_shift_of_all_cells_V": {"mean": -0.899, "standard_error": 0.077, "cells": 127, "mean_from_the_stack_with_no_layer": -0.644}, "r2SCAN": {"vacuum_step_hafnia_less_silica_eV": 1.471, "slab_gap_eV": 3.79, "highest_filled_state_shares": {"Si": 0.0, "O": 0.95, "Hf": 0.05, "Li": 0.0, "Ta": 0.0}, "lowest_empty_state_shares": {"Si": 0.26, "O": 0.66, "Hf": 0.03, "Li": 0.04, "Ta": 0.01}, "threshold_shift_V": -1.868, "largest_force_left_eV_per_angstrom": 0.098, "dopants": {"Li": {"effective_coordination_number": 3.42, "oxygen_bond_angstrom": 1.953, "share_of_its_oxygens_on_Si": 0.44, "share_of_its_oxygens_on_Hf": 0.72}, "Ta": {"effective_coordination_number": 5.14, "oxygen_bond_angstrom": 1.94, "share_of_its_oxygens_on_Si": 0.2, "share_of_its_oxygens_on_Hf": 0.7}}, "Si_O_Si_bridges": 42, "oxygens_on_one_Si": 12, "O_O_bonds": 0}, "structure_from_the_learned_potentials": {"cell_angstrom": [10.5, 10.5, 29.0], "elements": "Si O O Si Si Si Si O O Si Si O Si O O O O O O Si O O Si O O O O Si O Si O Si O O O O O O Si O O O Si O Si O Si Si O Si O Si Si O O Si O O O O O O O Si O Si O O O O O O O O O O Hf O O O O O O Hf Hf O Hf Hf Hf Hf O Hf O O Hf Hf Hf O O O O O O Hf Hf O O O O O O O Hf O O Hf O O O O O Hf O Hf O O O O O O O Hf O Hf O Hf Hf O O O Hf O Hf Hf O Li Ta O O O Li O Li Li Li O Li O Ta O", "tags": "1110011111001010100011011001101010001010101110000111001010011011011101011112112112111111121112112111212211211121221112212111221212211211211122111111111111111111", "positions_angstrom": [[0.143, 10.094, 11.233], [3.538, 3.958, 10.968], [2.295, 7.638, 13.082], [3.596, 3.694, 6.629], [5.059, 10.08, 8.449], [5.687, 5.26, 13.453], [1.06, 4.13, 14.643], [9.42, 10.284, 12.206], [9.648, 7.896, 17.094], [1.264, 7.297, 11.91], [6.963, 6.134, 8.217], [6.933, 4.547, 8.507], [8.936, 6.544, 13.096], [4.485, 0.013, 5.239], [3.354, 2.104, 12.796], [4.47, 0.942, 7.753], [3.711, 10.049, 12.24], [0.477, 1.61, 7.896], [4.698, 9.013, 7.301], [1.615, 8.083, 7.088], [1.763, 4.095, 13.148], [10.185, 5.805, 9.358], [4.222, 6.594, 6.582], [8.872, 4.894, 12.976], [7.948, 3.702, 10.691], [10.227, 4.294, 7.238], [6.672, 10.283, 8.616], [5.049, 9.667, 11.416], [1.398, 0.658, 11.615], [5.058, 1.201, 6.236], [10.475, 3.822, 11.176], [3.952, 9.093, 5.838], [10.178, 0.081, 9.753], [4.401, 7.62, 5.301], [2.312, 8.982, 5.879], [0.42, 6.954, 7.016], [10.373, 6.88, 12.532], [8.428, 6.353, 7.514], [4.046, 3.011, 9.658], [5.656, 6.439, 7.324], [0.948, 8.682, 11.051], [4.059, 3.789, 8.177], [2.654, 0.674, 12.721], [3.084, 1.757, 9.784], [7.102, 3.238, 9.401], [4.502, 2.638, 5.785], [7.608, 0.792, 7.717], [0.862, 3.185, 7.713], [8.03, 2.126, 8.588], [6.558, 6.958, 11.247], [2.068, 0.213, 14.139], [0.737, 4.909, 10.197], [9.959, 5.845, 7.755], [2.048, 3.235, 6.613], [7.942, 7.238, 12.017], [10.395, 0.1, 8.15], [6.805, 6.916, 9.64], [1.39, 3.783, 9.14], [3.802, 5.15, 5.981], [4.425, 9.734, 9.874], [6.224, 0.206, 11.727], [8.996, 0.065, 7.288], [10.351, 3.014, 14.737], [3.234, 3.717, 12.558], [0.916, 9.347, 7.889], [8.998, 3.69, 11.888], [5.655, 2.68, 9.866], [5.507, 8.146, 11.585], [6.688, 1.162, 6.401], [1.67, 6.024, 10.924], [2.917, 7.122, 7.497], [4.254, 4.526, 13.491], [1.487, 0.868, 19.578], [2.027, 3.364, 18.608], [1.979, 8.668, 16.77], [6.763, 0.238, 23.761], [8.25, 3.347, 14.939], [8.676, 6.961, 14.606], [8.693, 6.014, 22.121], [9.87, 5.327, 18.789], [6.986, 1.53, 14.691], [9.957, 3.974, 21.38], [9.223, 10.404, 16.4], [3.007, 1.319, 18.194], [5.543, 9.812, 18.885], [6.605, 3.414, 19.337], [7.704, 0.56, 12.977], [5.558, 6.441, 19.105], [0.159, 2.252, 20.382], [5.29, 5.814, 22.631], [6.977, 8.34, 16.396], [5.647, 2.38, 20.826], [6.569, 8.252, 19.682], [3.603, 9.405, 22.589], [2.656, 7.61, 18.41], [10.296, 5.926, 20.776], [7.629, 7.592, 21.415], [3.969, 5.174, 19.024], [7.659, 9.48, 14.085], [3.768, 10.296, 19.652], [6.675, 4.815, 23.605], [4.714, 8.05, 17.889], [0.395, 7.515, 21.885], [5.523, 9.856, 22.571], [0.303, 9.768, 17.626], [9.14, 7.54, 20.043], [7.437, 2.68, 21.671], [6.28, 6.016, 20.902], [4.014, 2.316, 19.679], [3.615, 7.537, 20.231], [2.015, 2.477, 21.506], [9.541, 10.133, 19.072], [2.767, 0.549, 21.333], [6.088, 7.885, 22.741], [0.085, 8.867, 14.756], [5.92, 1.534, 16.516], [4.363, 2.746, 16.972], [6.408, 0.27, 20.954], [4.649, 4.101, 21.608], [4.462, 0.212, 17.22], [3.536, 6.546, 23.133], [2.941, 4.029, 20.495], [1.079, 8.47, 19.182], [2.086, 8.782, 14.729], [8.571, 9.271, 22.032], [9.915, 0.806, 21.476], [1.336, 0.938, 17.004], [8.927, 2.401, 23.71], [6.782, 0.604, 18.044], [1.863, 5.64, 21.098], [4.483, 1.292, 22.157], [10.354, 6.044, 16.885], [2.088, 3.625, 15.784], [8.205, 0.93, 22.592], [7.137, 5.921, 18.127], [10.212, 9.247, 20.782], [8.329, 4.057, 22.806], [7.394, 2.9, 16.756], [9.543, 2.583, 18.742], [8.64, 2.425, 12.823], [2.486, 7.673, 21.889], [1.481, 9.604, 21.637], [3.269, 4.442, 17.189], [8.117, 4.091, 18.293], [1.8, 5.998, 17.581], [0.55, 2.732, 17.449], [5.331, 7.535, 15.864], [0.655, 5.633, 15.056], [5.982, 5.573, 11.868], [4.126, 8.69, 15.141], [8.572, 0.945, 18.184], [4.494, 5.933, 16.51], [2.695, 0.037, 9.989], [8.173, 7.686, 18.395], [0.833, 1.312, 15.218], [9.013, 4.644, 16.389], [1.411, 2.232, 10.411], [5.729, 6.683, 14.216], [8.762, 8.803, 15.437], [6.704, 4.301, 14.22]]}, "structure_after_r2SCAN": {"cell_angstrom": [10.5, 10.5, 29.0], "elements": "Si O O Si Si Si Si O O Si Si O Si O O O O O O Si O O Si O O O O Si O Si O Si O O O O O O Si O O O Si O Si O Si Si O Si O Si Si O O Si O O O O O O O Si O Si O O O O O O O O O O Hf O O O O O O Hf Hf O Hf Hf Hf Hf O Hf O O Hf Hf Hf O O O O O O Hf Hf O O O O O O O Hf O O Hf O O O O O Hf O Hf O O O O O O O Hf O Hf O Hf Hf O O O Hf O Hf Hf O Li Ta O O O Li O Li Li Li O Li O Ta O", "tags": "1110011111001010100011011001101010001010101110000111001010011011011101011112112112111111121112112111212211211121221112212111221212211211211122111111111111111111", "positions_angstrom": [[0.246, 9.982, 11.213], [3.56, 3.847, 10.95], [2.3, 7.516, 13.078], [3.596, 3.694, 6.629], [5.059, 10.08, 8.449], [5.749, 4.991, 13.406], [1.089, 3.803, 14.581], [9.541, 10.085, 12.205], [9.724, 7.553, 17.087], [1.292, 7.19, 11.892], [6.963, 6.134, 8.217], [6.933, 4.547, 8.507], [8.988, 6.357, 13.103], [4.485, 0.013, 5.239], [3.523, 1.93, 12.747], [4.47, 0.942, 7.753], [3.781, 9.884, 12.214], [0.477, 1.61, 7.896], [4.698, 9.013, 7.301], [1.615, 8.083, 7.088], [1.779, 3.788, 13.071], [10.189, 5.796, 9.356], [4.222, 6.594, 6.582], [8.91, 4.708, 13.0], [7.934, 3.688, 10.682], [10.227, 4.294, 7.238], [6.672, 10.283, 8.616], [5.11, 9.491, 11.399], [1.502, 0.531, 11.624], [5.058, 1.201, 6.236], [10.457, 3.748, 11.128], [3.952, 9.093, 5.838], [10.247, 0.061, 9.765], [4.401, 7.62, 5.301], [2.312, 8.982, 5.879], [0.42, 6.954, 7.016], [10.381, 6.733, 12.444], [8.428, 6.353, 7.514], [4.045, 2.947, 9.627], [5.656, 6.439, 7.324], [1.022, 8.562, 10.992], [4.059, 3.789, 8.177], [2.763, 0.523, 12.732], [3.074, 1.695, 9.72], [7.095, 3.232, 9.396], [4.502, 2.638, 5.785], [7.608, 0.792, 7.717], [0.862, 3.185, 7.713], [8.03, 2.126, 8.588], [6.569, 6.787, 11.269], [2.222, 0.051, 14.154], [0.718, 4.869, 10.201], [9.959, 5.845, 7.755], [2.048, 3.235, 6.613], [7.944, 7.032, 12.057], [10.395, 0.1, 8.15], [6.834, 6.869, 9.658], [1.39, 3.783, 9.14], [3.802, 5.15, 5.981], [4.475, 9.64, 9.862], [6.323, -0.016, 11.695], [8.996, 0.065, 7.288], [10.361, 2.713, 14.623], [3.286, 3.538, 12.531], [0.916, 9.347, 7.889], [8.997, 3.549, 11.864], [5.657, 2.619, 9.81], [5.494, 7.957, 11.59], [6.688, 1.162, 6.401], [1.717, 5.928, 10.906], [2.917, 7.122, 7.497], [4.244, 4.407, 13.467], [1.616, 0.456, 19.528], [2.138, 2.944, 18.556], [2.155, 8.287, 16.772], [6.894, -0.185, 23.714], [8.284, 3.061, 14.892], [8.835, 6.733, 14.632], [8.824, 5.591, 22.074], [9.938, 4.939, 18.73], [7.123, 1.206, 14.666], [10.088, 3.551, 21.333], [9.212, 10.1, 16.5], [3.131, 0.91, 18.155], [5.679, 9.415, 18.846], [6.704, 3.14, 19.343], [7.804, 0.315, 12.953], [5.676, 6.004, 19.096], [0.269, 1.831, 20.343], [5.421, 5.391, 22.584], [7.026, 8.086, 16.373], [5.772, 1.976, 20.792], [6.686, 7.833, 19.632], [3.734, 8.982, 22.542], [2.767, 7.155, 18.373], [10.418, 5.509, 20.742], [7.76, 7.169, 21.368], [4.045, 4.784, 18.915], [7.819, 9.204, 14.025], [3.901, 9.868, 19.598], [6.806, 4.392, 23.558], [4.825, 7.613, 17.845], [0.526, 7.092, 21.838], [5.654, 9.434, 22.524], [0.416, 9.361, 17.595], [9.266, 7.121, 20.002], [7.568, 2.258, 21.624], [6.42, 5.592, 20.86], [4.154, 1.902, 19.626], [3.755, 7.107, 20.188], [2.146, 2.054, 21.459], [9.684, 9.736, 19.056], [2.898, 0.126, 21.286], [6.219, 7.462, 22.694], [0.214, 8.714, 14.919], [6.014, 1.172, 16.501], [4.428, 2.357, 16.905], [6.539, -0.153, 20.906], [4.78, 3.678, 21.56], [4.595, -0.188, 17.16], [3.667, 6.123, 23.086], [3.067, 3.608, 20.443], [1.206, 8.039, 19.139], [2.185, 8.602, 14.769], [8.702, 8.848, 21.985], [10.046, 0.383, 21.429], [1.454, 0.534, 16.962], [9.058, 1.978, 23.663], [6.853, 0.33, 18.091], [1.994, 5.217, 21.051], [4.614, 0.869, 22.11], [10.406, 5.698, 16.85], [2.109, 3.18, 15.684], [8.336, 0.507, 22.544], [7.211, 5.568, 18.011], [10.344, 8.827, 20.754], [8.46, 3.634, 22.759], [7.41, 2.613, 16.703], [9.627, 2.192, 18.708], [8.668, 2.209, 12.682], [2.617, 7.25, 21.842], [1.612, 9.181, 21.59], [3.316, 4.054, 17.098], [8.199, 3.72, 18.247], [1.847, 5.578, 17.53], [0.645, 2.313, 17.492], [5.386, 7.194, 15.858], [0.74, 5.302, 15.02], [5.987, 5.38, 11.818], [4.248, 8.36, 15.062], [8.685, 0.535, 18.179], [4.439, 5.576, 16.342], [2.777, -0.021, 10.08], [8.249, 7.296, 18.391], [1.159, 1.218, 15.242], [9.065, 4.323, 16.31], [1.413, 2.187, 10.429], [5.95, 6.358, 14.236], [8.795, 8.562, 15.491], [6.705, 3.888, 14.042]]}, "run_times": ["melt and quench of 2 cells with the learned potential PET-MAD, 64 runs (160 atoms): 2,686 to 5,239 s each on 4 vCPUs (AMD EPYC, Intel Xeon).", "r²SCAN relaxation, 127 runs (160 atoms): 99 to 911 s each on 16 vCPUs (AMD EPYC, Intel Xeon).", "HSE06 single point, 3 runs (160 atoms): 622 to 738 s each on 16 vCPUs (Intel Xeon)."]}